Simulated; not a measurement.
{"formula": "MgV2O2(PO4)2", "space_group": "P1", "property": "a calculation that gave no result", "of": {"calculation": "magnetocrystalline anisotropy", "settings": {"functional": "r2SCAN", "self-consistent": false}}, "method": {"name": "magnetocrystalline anisotropy, for the crystal as relaxed in r²SCAN+U (U = 1 eV on V)", "program": "dft"}, "notes": ["The remaining notes are on the crystal's structure and ground state.", "r²SCAN+U can choose the wrong magnetic order, or give one to a crystal that really has none.", "A U can give moments to a compound with one d electron that really has none, as it does the metal SrVO₃, and VO₂, whose ions really pair."], "caution": "The crystal's structure or ground state is in some doubt; see the notes after the results.", "structure": {"cell": {"a": 5.191, "b": 5.318, "c": 6.967, "alpha": 107.39, "beta": 107.39, "gamma": 97.47}, "sites": [["Mg", "1a", 0, 0, 0], ["V", "1a", 0.7465, 0.3701, 0.7959], ["V", "1a", 0.7431, 0.4009, 0.308], ["P", "1a", 0.08, 0.0162, 0.5346], ["P", "1a", 0.4232, 0.7467, 0.0335], ["O", "1a", 0.0549, 0.7128, 0.4342], ["O", "1a", 0.1155, 0.6382, 0.8826], ["O", "1a", 0.3809, 0.1558, 0.6813], ["O", "1a", 0.4276, 0.0519, 0.1293], ["O", "1a", 0.4903, 0.6052, 0.1947], ["O", "1a", 0.6312, 0.7173, 0.9126], ["O", "1a", 0.6759, 0.4284, 0.5303], ["O", "1a", 0.8449, 0.3234, 0.0402], ["O", "1a", 0.906, 0.0606, 0.6851], ["O", "1a", 0.985, 0.1319, 0.353]], "relaxed_in": "r²SCAN+U (U = 1 eV on V)", "starting_structure": "a calculated one from the Materials Project"}, "ground_state": {"method": "r²SCAN+U", "program": "dft", "energy_above_hull_meV_per_atom": 33, "magnetic_order": "ferromagnetic", "kind_of_order_is_decided_in_this_method": false}, "notes_on_the_results": {"notes": ["The anisotropy is not settled, since second variation couldn't be solved, and self-consistent runs alone aren't made for an order of so low a symmetry. The finest k-mesh has 96 points, with a smearing of 0.05 eV.", "The remaining notes are on the crystal's structure and ground state.", "The crystal lies 33 meV per atom above another structure of this formula, one built by analogy with a form of NiV₂P₂O₁₀, in space group P2_1/c.", "The magnetic order is undecided, since the lowest states are too close to rank with confidence.", "The gap depends on the order: in r²SCAN+U and on the same k-points, another state, with opposed spins and no net moment, has a gap that is 0.18 eV wider."]}, "run_times": {"this_calculation": ["r²SCAN single point with force-theorem magnetic anisotropy, stopped by an error (15 atoms, 96 k-points, spin-polarised): 53 s on 16 vCPUs (AMD EPYC).", "r²SCAN single point (15 atoms, 96 k-points, spin-polarised): 28 s on 16 vCPUs (AMD EPYC).", "pymatgen, Ewald sums of magnetic dipoles: 1 s on 4 vCPUs (AMD EPYC).", "Together these used 22 vCPU-minutes."]}}